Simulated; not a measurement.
{"material": "amorphous SiO₂/largely crystalline HfO₂ with an oxide layer of 50% Mg and 50% W", "family": "dipole layers between amorphous silica and largely crystalline hafnia", "design": {"dopant": "Mg", "codopant": "W", "share": 50}, "added_cations_1e14_per_cm2": {"Mg": 3.63, "W": 3.63}, "method": "Learned potentials made this structure. NEP89 quenched the two films, and PET-MAD relaxed them, and then, with every mass set to 25 u, melted the middle of the stack at 5000 K, held it at 3200 K for 4.5 ps, cooled it to 1400 K in 9 ps and then to 100 K, and relaxed it. r²SCAN at 500 eV (PAW, Γ point, dipole correction) then relaxed it for up to 12 steps, towards 0.12 eV/Å. Atoms tagged 0 stayed where the potentials put them, and those tagged 2 moved as one body. The undoped stacks' and crystalline oxides' values were calculated beforehand in the DFT code, with the same PAW files. A threshold shift is the vacuum step of a blank, which is the same stack with a layer of HfO₂, less this stack's.", "check_against_measurements": "This method missed its check: for six elements, differences between mean shifts were 0.32 V off, where 0.25 was allowed and predicting no change gives 0.44. That supports a large change's direction, and not its size. The other quantities are unchecked. No measured shift was compared for W.", "limits": "There is no silicon channel, gate metal or fixed charge, and the layer was put at the interface by hand. The potentials have no explicit long-range electrostatics. PET-MAD's energies favour large dipoles more than r²SCAN's do, so it probably exaggerates differences between layers. The slab's free faces can set its gap. The melt's height is fixed by an assumed volume for each oxide, which the added thickness mostly repeats.", "note": "This is one small glass. Its step scatters from glass to glass by 0.6 to 1.2 V, depending on the layer, so only the mean of many is a prediction. A state's shares are as the DFT code divides it among the atoms, and another division would give other shares.", "zero_of_the_shifts": "The blank only adds HfO₂ to HfO₂, which should shift nothing, yet its vacuum step lies 0.26 ± 0.05 V from that of the stack with no layer, for an unknown cause. So the zero of these shifts is unsure by about that much, and those from the blank were mostly more negative than the measured ones. This layer's mean shift is negative from the blank and positive from the stack with no layer, so the calculation doesn't show which way it moves a threshold.", "threshold_shift_of_all_cells_V": {"mean": -0.218, "standard_error": 0.084, "cells": 128, "mean_from_the_stack_with_no_layer": 0.047}, "r2SCAN": {"vacuum_step_hafnia_less_silica_eV": -2.747, "slab_gap_eV": 1.963, "highest_filled_state_shares": {"O": 0.95, "Si": 0.03, "Hf": 0.01, "W": 0.0, "Mg": 0.01}, "lowest_empty_state_shares": {"O": 0.38, "Si": 0.0, "Hf": 0.07, "W": 0.55, "Mg": 0.0}, "threshold_shift_V": 1.319, "largest_force_left_eV_per_angstrom": 0.678, "dopants": {"Mg": {"effective_coordination_number": 4.14, "oxygen_bond_angstrom": 1.994, "share_of_its_oxygens_on_Si": 0.17, "share_of_its_oxygens_on_Hf": 0.61}, "W": {"effective_coordination_number": 4.64, "oxygen_bond_angstrom": 1.832, "share_of_its_oxygens_on_Si": 0.0, "share_of_its_oxygens_on_Hf": 0.75}}, "Si_O_Si_bridges": 44, "oxygens_on_one_Si": 8, "O_O_bonds": 0}, "structure_from_the_learned_potentials": {"cell_angstrom": [10.5, 10.5, 29.0], "elements": "O Si Si Si O O O Si O O O Si Si O Si O Si Si Si O Si O O Si O O O Si Si O O O O O Si O O Si O O Si O O O O Si O O Si O O O O Si O Si O O O Si Si O O Si O O O O O O O O O O O O O O O Hf O O O Hf O O O Hf O O Hf O Hf O O O O Hf O O O Hf O O Hf O O Hf Hf Hf O O O Hf O Hf O O O O O Hf Hf Hf Hf O O O Hf Hf O O Hf O O O Hf Hf Hf O Hf O O O O O W O O O O Mg W O Mg W O Mg O Mg W O O O O O O O", "tags": "001111000001101110010001101001100011101001111100110101001111100011011110122121111112121212212111211222211221211221212212121221111222122211212221111111111111111111111111", "positions_angstrom": [[3.377, 3.662, 5.72], [4.443, 4.417, 6.704], [7.123, 6.527, 8.902], [3.764, 8.027, 14.269], [6.482, 5.652, 10.103], [1.363, 6.75, 12.207], [4.053, 10.207, 8.169], [3.452, 9.07, 7.166], [10.32, 10.194, 5.534], [0.429, 7.787, 6.817], [9.6, 4.135, 7.031], [3.273, 9.772, 12.072], [4.763, 0.284, 9.488], [0.727, 4.237, 5.076], [4.681, 3.845, 12.496], [4.295, 1.802, 9.515], [0.88, 7.968, 11.236], [1.226, 7.245, 8.165], [0.24, 4.218, 8.15], [0.833, 2.826, 12.098], [5.361, 7.169, 6.648], [0.87, 9.965, 7.988], [9.397, 2.346, 5.043], [8.321, 8.007, 11.164], [0.766, 1.296, 9.847], [4.699, 8.564, 6.262], [7.67, 1.59, 11.221], [9.644, 3.925, 5.444], [10.428, 0.563, 8.664], [1.836, 9.233, 11.476], [9.03, 0.104, 9.378], [4.219, 6.012, 6.581], [7.773, 5.666, 7.676], [6.551, 6.678, 5.656], [0.89, 2.786, 10.475], [3.032, 0.481, 13.067], [10.298, 3.683, 9.618], [0.819, 9.331, 6.488], [5.77, 2.666, 12.834], [2.749, 7.837, 8.004], [1.814, 3.294, 5.923], [8.235, 7.472, 9.611], [4.89, 8.598, 15.27], [3.539, 6.402, 14.341], [3.194, 3.636, 13.197], [1.59, 3.253, 13.488], [6.019, 4.172, 6.311], [0.948, 5.666, 8.261], [7.683, 0.255, 10.306], [6.378, 0.23, 9.341], [9.992, 1.498, 7.41], [9.83, 8.226, 11.669], [1.41, 1.772, 5.512], [3.814, 3.297, 9.641], [2.364, 9.515, 6.038], [7.235, 5.285, 6.166], [0.777, 4.555, 14.148], [2.281, 3.451, 10.063], [0.773, 7.7, 9.646], [7.404, 2.666, 12.437], [6.808, 5.496, 11.699], [4.112, 3.984, 8.229], [5.928, 7.349, 8.176], [10.37, 1.303, 5.829], [7.726, 4.174, 11.867], [10.262, 7.178, 14.951], [1.483, 3.366, 7.521], [7.586, 9.439, 11.261], [4.243, 10.066, 10.805], [8.341, 2.392, 13.683], [4.565, 3.952, 10.89], [8.346, 4.826, 5.05], [5.242, 1.527, 20.337], [3.424, 5.342, 22.14], [10.423, 0.091, 22.137], [8.632, 4.02, 20.064], [6.923, 7.869, 21.949], [5.263, 6.552, 20.065], [6.677, 0.677, 15.412], [3.575, 8.038, 19.792], [5.086, 4.019, 20.167], [1.62, 6.884, 20.301], [0.836, 2.036, 17.986], [10.424, 3.868, 23.525], [4.32, 8.69, 18.007], [8.672, 2.574, 23.897], [8.646, 6.73, 20.336], [1.674, 1.205, 22.419], [2.21, 8.45, 14.613], [5.173, 7.827, 23.905], [3.424, 3.867, 23.522], [5.535, 5.261, 12.725], [5.175, 1.204, 22.419], [3.861, 3.866, 18.09], [1.971, 9.303, 19.476], [10.308, 4.259, 18.307], [3.422, 2.616, 21.936], [8.549, 0.241, 18.183], [1.59, 1.487, 20.31], [1.677, 5.014, 23.956], [3.424, 0.089, 22.134], [8.674, 6.46, 22.436], [1.673, 2.574, 23.89], [8.649, 9.287, 19.968], [0.07, 3.814, 16.14], [8.674, 10.271, 23.953], [10.424, 5.344, 22.144], [7.011, 8.2, 19.882], [10.423, 9.124, 23.532], [3.428, 2.672, 19.856], [10.36, 6.893, 18.408], [5.174, 2.573, 23.891], [10.416, 2.619, 21.938], [8.637, 5.547, 18.62], [5.174, 5.013, 23.955], [10.479, 8.311, 19.851], [10.415, 7.871, 21.95], [8.671, 7.828, 23.912], [1.862, 10.387, 16.645], [6.922, 2.617, 21.937], [8.616, 1.536, 19.853], [8.673, 1.207, 22.422], [6.874, 2.923, 19.837], [5.176, 6.456, 22.433], [6.925, 3.866, 23.524], [3.422, 1.023, 18.59], [5.214, 9.142, 20.33], [6.759, 4.526, 18.437], [5.834, 8.135, 16.894], [3.424, 9.122, 23.528], [6.926, 5.342, 22.141], [1.675, 10.269, 23.95], [10.466, 2.865, 19.806], [5.173, 10.269, 23.951], [1.671, 7.828, 23.903], [8.676, 5.015, 23.957], [1.441, 5.573, 18.576], [1.572, 6.508, 14.132], [6.924, 9.122, 23.531], [1.436, 5.14, 16.595], [1.674, 6.457, 22.433], [6.925, 0.089, 22.137], [3.421, 7.867, 21.948], [8.866, 4.867, 16.395], [8.858, 9.628, 14.182], [9.042, 9.061, 16.834], [8.906, 8.26, 15.276], [7.325, 7.134, 18.175], [6.291, 1.814, 18.012], [7.36, 7.298, 15.392], [6.125, 3.557, 15.621], [8.572, 0.991, 14.873], [4.927, 5.238, 18.603], [4.093, 1.525, 15.921], [2.519, 0.638, 14.873], [1.667, 0.405, 18.28], [6.759, 9.661, 18.115], [7.019, 5.281, 15.809], [5.402, 6.055, 16.984], [5.149, 0.068, 18.943], [5.768, 1.938, 16.215], [7.597, 6.874, 12.111], [4.086, 8.529, 12.771], [3.343, 6.327, 18.549], [10.453, 10.146, 18.679], [1.287, 2.281, 14.783], [9.02, 1.488, 16.745], [1.768, 4.021, 19.893]]}, "structure_after_r2SCAN": {"cell_angstrom": [10.5, 10.5, 29.0], "elements": "O Si Si Si O O O Si O O O Si Si O Si O Si Si Si O Si O O Si O O O Si Si O O O O O Si O O Si O O Si O O O O Si O O Si O O O O Si O Si O O O Si Si O O Si O O O O O O O O O O O O O O O Hf O O O Hf O O O Hf O O Hf O Hf O O O O Hf O O O Hf O O Hf O O Hf Hf Hf O O O Hf O Hf O O O O O Hf Hf Hf Hf O O O Hf Hf O O Hf O O O Hf Hf Hf O Hf O O O O O W O O O O Mg W O Mg W O Mg O Mg W O O O O O O O", "tags": "001111000001101110010001101001100011101001111100110101001111100011011110122121111112121212212111211222211221211221212212121221111222122211212221111111111111111111111111", "positions_angstrom": [[3.377, 3.662, 5.72], [4.443, 4.417, 6.704], [7.134, 6.544, 8.878], [4.051, 8.08, 14.144], [6.432, 5.719, 10.074], [1.653, 6.703, 12.252], [4.053, 10.207, 8.169], [3.452, 9.07, 7.166], [10.32, 10.194, 5.534], [0.429, 7.787, 6.817], [9.6, 4.135, 7.031], [3.264, 9.839, 12.013], [4.896, 0.229, 9.419], [0.727, 4.237, 5.076], [4.834, 3.794, 12.474], [4.924, 1.856, 9.351], [1.027, 7.848, 11.288], [1.226, 7.245, 8.165], [0.24, 4.218, 8.15], [0.969, 2.789, 12.034], [5.361, 7.169, 6.648], [0.87, 9.965, 7.988], [9.397, 2.346, 5.043], [8.47, 7.857, 11.171], [0.712, 1.211, 9.899], [4.699, 8.564, 6.262], [7.643, 1.428, 11.115], [9.644, 3.925, 5.444], [10.428, 0.563, 8.664], [1.829, 9.225, 11.535], [9.062, -0.017, 9.332], [4.219, 6.012, 6.581], [7.773, 5.666, 7.676], [6.551, 6.678, 5.656], [1.011, 2.693, 10.422], [3.056, 0.574, 12.981], [10.445, 3.675, 9.652], [0.819, 9.331, 6.488], [5.908, 2.593, 12.809], [2.749, 7.837, 8.004], [1.814, 3.294, 5.923], [8.3, 7.418, 9.6], [5.249, 8.751, 14.997], [3.978, 6.446, 14.2], [3.348, 3.65, 13.197], [1.735, 3.271, 13.36], [6.019, 4.172, 6.311], [0.948, 5.666, 8.261], [7.754, 0.042, 10.29], [6.46, -0.22, 9.346], [9.992, 1.498, 7.41], [9.961, 7.969, 11.746], [1.41, 1.772, 5.512], [4.041, 3.181, 9.597], [2.364, 9.515, 6.038], [7.235, 5.285, 6.166], [0.882, 4.554, 13.964], [2.501, 3.026, 9.991], [0.855, 7.665, 9.688], [7.51, 2.589, 12.249], [6.894, 5.415, 11.592], [4.112, 3.984, 8.229], [5.928, 7.349, 8.176], [10.37, 1.303, 5.829], [7.743, 4.04, 11.534], [10.635, 7.282, 14.752], [1.483, 3.366, 7.521], [7.79, 9.31, 11.361], [4.13, 10.262, 10.731], [8.575, 2.476, 13.417], [4.64, 3.927, 10.891], [8.346, 4.826, 5.05], [5.768, 1.732, 19.982], [3.939, 5.537, 21.772], [10.938, 0.286, 21.768], [9.134, 4.244, 19.702], [7.438, 8.065, 21.581], [5.758, 6.752, 19.706], [7.256, 0.738, 15.216], [4.074, 8.229, 19.43], [5.563, 4.23, 19.814], [2.104, 7.061, 19.92], [1.284, 2.184, 17.687], [10.939, 4.063, 23.157], [4.855, 8.905, 17.7], [9.187, 2.77, 23.529], [9.194, 6.973, 19.961], [2.188, 1.4, 22.051], [2.528, 8.342, 14.685], [5.687, 8.022, 23.537], [3.939, 4.062, 23.154], [5.729, 5.165, 12.726], [5.69, 1.399, 22.051], [4.407, 4.068, 17.697], [2.464, 9.507, 19.204], [10.795, 4.461, 17.946], [3.937, 2.811, 21.568], [9.048, 0.462, 17.815], [2.091, 1.686, 19.969], [2.192, 5.21, 23.588], [3.938, 0.284, 21.765], [9.188, 6.655, 22.068], [2.188, 2.769, 23.522], [9.131, 9.522, 19.626], [0.32, 3.849, 15.9], [9.189, 10.466, 23.585], [10.939, 5.539, 21.776], [7.503, 8.434, 19.522], [10.937, 9.319, 23.164], [3.944, 2.904, 19.484], [10.856, 7.093, 17.995], [5.688, 2.768, 23.523], [10.931, 2.815, 21.57], [9.107, 5.757, 18.204], [5.689, 5.209, 23.587], [10.926, 8.462, 19.483], [10.929, 8.066, 21.582], [9.186, 8.023, 23.543], [2.418, 10.534, 16.427], [7.437, 2.813, 21.569], [9.15, 1.754, 19.475], [9.188, 1.402, 22.054], [7.366, 3.148, 19.48], [5.69, 6.651, 22.065], [7.44, 4.062, 23.156], [3.924, 1.238, 18.278], [5.697, 9.343, 20.021], [7.243, 4.753, 18.125], [6.35, 8.395, 16.525], [3.938, 9.318, 23.16], [7.44, 5.538, 21.773], [2.19, 10.465, 23.582], [10.952, 3.083, 19.46], [5.687, 10.464, 23.583], [2.186, 8.023, 23.535], [9.19, 5.211, 23.589], [1.936, 5.777, 18.129], [1.991, 6.409, 14.209], [7.438, 9.317, 23.163], [1.845, 5.323, 16.165], [2.188, 6.652, 22.065], [7.439, 0.284, 21.768], [3.936, 8.062, 21.58], [9.202, 5.07, 16.128], [9.481, 9.845, 13.765], [9.476, 9.364, 16.431], [9.386, 8.5, 14.885], [7.817, 7.366, 17.819], [6.819, 2.059, 17.665], [7.792, 7.606, 14.993], [6.682, 3.748, 15.328], [9.138, 1.138, 14.534], [5.438, 5.466, 18.215], [4.642, 1.737, 15.644], [2.977, 0.962, 14.781], [2.159, 0.584, 18.043], [7.261, 9.908, 17.83], [7.428, 5.55, 15.29], [5.91, 6.284, 16.606], [5.629, 0.26, 18.63], [6.341, 2.108, 15.863], [7.753, 6.708, 12.103], [4.181, 8.64, 12.642], [3.837, 6.529, 18.169], [10.929, 10.292, 18.317], [1.48, 2.336, 14.694], [9.53, 1.861, 16.402], [2.277, 4.22, 19.469]]}, "run_times": ["melt and quench of 2 cells with the learned potential PET-MAD, 64 runs (168 atoms): 2,163 to 6,279 s each on 4 vCPUs (AMD EPYC, Intel Xeon).", "r²SCAN relaxation, 128 runs (168 atoms): 108 to 1,215 s each on 16 vCPUs (AMD EPYC, Intel Xeon).", "HSE06 single point, 4 runs (168 atoms): 489 to 774 s each on 16 vCPUs (AMD EPYC)."]}